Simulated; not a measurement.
{"formula": "Mg3NiRh2", "space_group": "Cmmm", "property": "relaxed structure and formation energy", "method": {"name": "r²SCAN", "program": "dft", "known_error": "On magnetic metals in our tests, it missed measured formation enthalpies by 0.08 eV per atom and volumes by 2% on average. Its competing phases and elements may have used one too. Put on one zero, their energies agreed within 0.13 meV per atom in nine of ten, but about one magnetic run in fifty ended in another state."}, "notes": ["A learned potential took the relaxation's first steps, and DFT finished it. No distortion of lower symmetry was looked for, except any that an order of spins or orbitals brings, so the crystal may be unstable against one.", "The hull is built from a list of measured and predicted phases of these elements, in the same method. Most of those were relaxed by a learned potential and then loosely by DFT, which in a few left the potential's cell as it was.", "In our tests the cohesive energies of 22 transition metals missed by 0.4 eV per atom on average, and a compound carries its elements' errors in proportion.", "The states at the Fermi level are averaged over about 0.1 eV.", "A label such as Mg1 counts that element's sites, in the structure's order.", "The formation energy is relative to hcp Mg, ferromagnetic fcc Ni and fcc Rh.", "Our list of phases has no other structure of this formula, so none was compared."], "caution": "Some of these results are doubtful; see the notes after them.", "values": {"formation_energy_eV_per_atom": -0.369, "energy_above_hull_meV_per_atom": 15, "cohesive_energy_eV_per_atom": 3.81, "band_gap_eV": 0.0, "states_at_fermi_level_per_eV_per_atom": 0.41, "unenhanced_sommerfeld_coefficient_mJ_per_K2_per_mol_of_atoms": 0.97, "density_g_per_cm3": 6.47, "volume_Å3_per_atom": 14.43, "magnetic_order": "antiferromagnetic", "kind_of_order_is_decided_in_this_method": false, "net_moment_μB_per_formula_unit": 0.0, "dimensions_of_bonding": 3, "is_polar": false, "nearest_neighbours_Å": {"Mg–Rh": 2.62, "Mg–Ni": 2.66}, "neighbours": {"Mg1": "4 Rh at 2.62 Å, 4 Ni at 2.66 Å and 6 Mg (4 at 3.05 and 2 at 3.11 Å)", "Mg2": "6 Rh (4 at 2.66 and 2 at 2.69 Å), 2 Ni at 2.66 Å and 6 Mg (2 at 3.03, 2 at 3.05 and 2 at 3.11 Å)", "Ni": "8 Mg at 2.66 Å, 4 Rh at 3.01 Å and 2 Ni at 3.11 Å", "Rh": "8 Mg (2 at 2.62, 4 at 2.66 and 2 at 2.69 Å), 2 Ni at 3.01 Å and 4 Rh at 3.11 Å"}, "lowest_mixture_of_other_formulas": [{"formula": "Mg3Rh2", "space_group": "I4/mmm", "share_of_atoms": 0.417, "formation_energy_eV_per_atom": -0.446, "structure_is_by_analogy": true}, {"formula": "MgRh", "space_group": "Pm-3m", "share_of_atoms": 0.333, "formation_energy_eV_per_atom": -0.467, "structure_is_from": "the Materials Project"}, {"formula": "MgNi2", "space_group": "P6_3/mmc", "share_of_atoms": 0.25, "formation_energy_eV_per_atom": -0.167, "structure_is_from": "the Materials Project"}], "energy_above_that_mixture_meV_per_atom": 15}, "structure": {"cell": {"a": 4.302, "b": 12.926, "c": 3.115}, "sites": [["Mg", "2a", 0, 0, 0], ["Mg", "4i", 0, 0.3328, 0], ["Ni", "2c", 0.5, 0, 0.5], ["Rh", "4j", 0, 0.1629, 0.5]], "relaxed_in": "r²SCAN", "before_relaxation": {"source": "a calculated one from the Alexandria database", "space_group": "Cmmm", "cell": {"a": 4.341, "b": 13.049, "c": 3.155}, "sites": [["Mg", "2a", 0, 0, 0], ["Mg", "4i", 0, 0.3325, 0], ["Ni", "2c", 0.5, 0, 0.5], ["Rh", "4j", 0, 0.1627, 0.5]]}}, "notes_on_the_results": {"notes": ["The relaxed crystal is itself among the listed phases, one from Alexandria.", "The magnetic order is undecided, since the lowest states are too close to rank with confidence. DFT often gives a metal weak moments that the real one lacks, so this one's may not be real."]}, "run_times": {"relaxation_and_ground_state": ["The learned potential PET-OMat, first guess at the structure, which DFT may not use (6 atoms): 11 s on 4 vCPUs (AMD EPYC).", "r²SCAN single point, 5 runs: from 9 s (6 atoms, 384 k-points, light settings) to 28 s (6 atoms, 960 k-points, spin-polarised) on 4 vCPUs (AMD EPYC), summing to 85 s.", "r²SCAN single point, 2 runs (12 atoms, spin-polarised): 13 s (192 k-points, light settings) and 18 s (480 k-points) on 16 vCPUs (AMD EPYC).", "r²SCAN relaxation, 3 runs (spin-polarised): from 13 s (6 atoms, 960 k-points, 4 steps) to 33 s (12 atoms, 480 k-points, 4 steps) on 16 vCPUs (AMD EPYC), summing to 60 s.", "r²SCAN single point, 2 runs (12 atoms, 192 k-points, spin-polarised, light settings): 96 s to 2.3 min each on 4 vCPUs (AMD EPYC).", "r²SCAN single point, 2 runs (spin-polarised, light settings): 22 s (12 atoms, 192 k-points) and 2.2 min (24 atoms, 96 k-points) on 16 vCPUs (AMD EPYC).", "r²SCAN single point with band energies (12 atoms, 480 k-points, bands at 252 k-points, spin-polarised): 39 s on 16 vCPUs (AMD EPYC).", "Together these used 98 vCPU-minutes."]}}